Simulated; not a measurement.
{"formula": "LaBiO4", "space_group": "C2/c", "property": "surface energy and band edges", "of": {"face": "(1 1 -1)", "termination": "O, with Bi at 0.65 Å beneath it as cut"}, "method": {"name": "r²SCAN on a slab, with HSE06 for the band edges that are marked so", "program": "dft", "known_error": "In our tests on ten faces, ionisation energies were on average 0.4 eV off in HSE06 and 0.8 in r²SCAN, and up to 1.1 and 1.7 too low (MgO), and seven faces' affinities 0.3 and 0.4 eV off on average, and up to 0.9 and 1.2; the surface energy is untested."}, "notes": ["The band edges are the crystal's own, and leave out the face's states in the gap.", "The cut parts a slightly buckled plane of atoms, and a face that ends in the whole plane can have very different values.", "The cut breaks 10.8 Bi–O (2.03 to 2.10 Å) and 5.4 La–O (2.73 Å) bonds per nm², for the two new faces together.", "The slab is bare and stoichiometric. A learned potential (PET-OMat) chose its cut and starting positions, from which r²SCAN relaxed it, with its middle held. A reconstruction may have been missed.", "The remaining notes are on the crystal's structure and ground state.", "The gap in r²SCAN is typically 20 to 30% too narrow, by our tests."], "caution": "Some of these results are doubtful; see the notes after them.", "values": {"surface_energy_J_per_m2": 1.14, "ionisation_energy_eV": 7.31, "electron_affinity_eV": 5.86, "ionisation_energy_hse06_eV": 8.07, "electron_affinity_hse06_eV": 5.62, "gap_at_face_eV": 1.31, "filled_surface_states_above_valence_top_eV": 0.14, "tensile_surface_stress_averaged_over_directions_N_per_m": 1.0, "outer_atoms_move_out_from_slab_middle_A": {"O": 0.11}}, "structure": {"cell": {"a": 7.433, "b": 11.575, "c": 5.333, "beta": 128.98}, "sites": [["La", "4e", 0, 0.139, 0.25], ["Bi", "4e", 0, 0.5952, 0.25], ["O", "8f", 0.159, 0.2882, 0.6624], ["O", "8f", 0.2306, 0.4706, 0.2215]], "relaxed_in": "r²SCAN", "starting_structure": "a calculated one from the Open Quantum Materials Database", "slab": {"atoms": 60, "thickness_A": 24.1, "surface_cell": {"a": 5.82, "b": 6.88, "gamma": 112.3}}}, "ground_state": {"method": "r²SCAN", "program": "dft", "energy_above_hull_meV_per_atom": 18, "magnetic_order": "none"}, "notes_on_the_results": {"notes": ["Relaxing forms new Bi–O bonds of 2.07 Å in place of severed ones.", "The values leave out spin–orbit coupling, which takes the crystal's gap from 1.45 to 1.48 eV, and can move both band edges.", "Another cut of this face, which the learned potential puts about as low or lower, wasn't calculated to the end or failed a check.", "The remaining notes are on the crystal's structure and ground state.", "The crystal lies 18 meV per atom above another structure of this formula, one from our own calculations in space group P2_1/c."]}, "run_times": {"this_property": ["The learned potential PET-OMat, first guess at the structure, which DFT may not use (12 atoms): 8 s on 4 vCPUs (AMD EPYC).", "The learned potential PET-OMat, screening and relaxations of candidate slabs, 3 runs (at most 128 atoms): from 53 s (1 face) to 6.7 min (13 faces) on 16 vCPUs, summing to 9.1 min.", "r²SCAN relaxation in a fixed cell, 6 runs (9 k-points, cell with vacuum): from 9 s (36 atoms, 5 steps) to 68 s (72 atoms, 10 steps) on 16 vCPUs (AMD EPYC), summing to 3.0 min.", "r²SCAN single point, 9 runs: from 14 s (48 atoms, 4 k-points, cell with vacuum) to 3.5 min (60 atoms, 80 k-points, cell with vacuum) on 16 vCPUs (AMD EPYC), summing to 6.8 min.", "r²SCAN single point, 6 runs: from 10 s (12 atoms, 72 k-points) to 30 s (36 atoms, 6 k-points, cell with vacuum) on 4 vCPUs (AMD EPYC), summing to 1.9 min.", "r²SCAN single point with band energies, 3 runs (cell with vacuum): from 35 s (36 atoms, 16 k-points, bands at 38 k-points) to 57 s (72 atoms, 9 k-points, bands at 20 k-points) on 16 vCPUs (AMD EPYC), summing to 2.4 min.", "r²SCAN single point with band energies, 2 runs (12 atoms, bands at 1 k-point): 11 s (90 k-points) and 11 s (45 k-points) on 4 vCPUs (AMD EPYC).", "HSE06 single point with band energies (12 atoms, 90 k-points, bands at 1 k-point): 37 s on 16 vCPUs (AMD EPYC).", "HSE06 single point, 3 runs (cell with vacuum): from 5.6 min (24 atoms, 9 k-points) to 42 min (48 atoms, 4 k-points) on 16 vCPUs (AMD EPYC), summing to 58 min.", "Together these used 21 vCPU-hours.", "These runs were for 4 cuts of its faces together."]}}